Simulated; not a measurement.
{"film": "amorphous In–Ga–Zn oxide (In:Ga:Zn = 3:2:1)", "defect": "one added H", "method": "Plane-wave PAW DFT in VASP 6.6.1, with the potentials In_d, Ga_d_GW, Zn, O and H, at 450 eV, in a periodic amorphous cell of about 72 metal atoms, made self-consistent at the one k-point (¼, ¼, ¼). Each run begins with a rough one in PBEsol, which in a charged cell gives a BRMIX warning, as it starts from neutral atoms. Every run is a single point at a structure that r²SCAN relaxed in our DFT code, in a cell that a learned potential had quenched. A defect's structure is a minimum from a search about one site. It needn't be the lowest there, nor its charge the stable one. The cell has one defect for about 100 O, and a uniform background cancels any charge. Its O are matched to the perfect film's by the least movement, which also names any vacant site, and a distance from the defect is from the nearest of that site and its H. The O K edge is the absorption of X-rays by one O's 1s electron, in the dipole approximation, as the mean of three polarisations. The cell is made self-consistent, without spin, with a whole 1s electron or half of one taken from that O and from the cell, in the meta-GGA r²SCAN or LAK. With that density held, the empty levels are found at four special k-points. A line's energy is its level, plus the cost in total energy of the whole hole in the same functional, plus one constant for each method, which puts crystalline ZnO's highest peak at 537.6 eV, the median of seven published spectra, which span 1.1 eV. Lines are Gaussians, 1 eV wide at half height, and there are no vibrations or excitations of a second electron. Everything is for 528 to 548 eV. The edge is where the cross-section first reaches 0.25 Mb, the mean energy is weighted by it, and a peak is a maximum that stands out by 3% of the highest. An initial-state shift is the depth of r²SCAN's 1s level with no hole, less the mean in the perfect cell. For that, the levels of the half of the atoms that lie furthest from the defect are aligned with the perfect cell's. The O is the hydroxyl's, or at a vacancy the one within 4 Å whose level the vacancy changes most, up or down. It's compared with the O at the same site of the perfect film. A film's spectrum would be the mean over all its O. The initial-state shifts aren't corrected for the charged defect's periodic images or background. In, Ga and Zn count as bonded to O within 2.65, 2.35 and 2.5 Å, and to H within 2.45, 2.2 and 2.25, and H to O within 1.3.", "film's_making": "The film is modelled by 8 cubic, periodic and stoichiometric cells of 174 atoms, with no surface and no hydrogen of their own. A learned potential cooled each from a melt, at 10 K/ps from 1,900 to 700 K, at no pressure. r²SCAN relaxed the cells to zero pressure, though a cube keeps a shear stress of about 1 GPa, and aged them: it put a vacancy (neutral, and +2) or a proton at each O, or a hydride beside each metal atom, relaxed, undid that and relaxed again, and kept any form that was over 0.04 eV lower with no O–O or metal–metal bond. A wider search can still find lower ones. A sputtered or ALD film isn't made so, and its structure may differ.", "known_errors": "At three sites in r²SCAN with a whole hole, a 3×3×3 mesh in place of the four k-points changed the cross-section by 1% on average, and moved the edge and peaks by at most 0.1 eV, though a faint peak can come or go. No larger cell was tried, and no second code has repeated a spectrum.", "lab_check": "Six measured peaks of crystalline β-Ga₂O₃, In₂O₃ and Mg(OH)₂ were compared with our nearest ones. On the scale that we had fixed beforehand, from the highest peaks of ZnO and MgO, r²SCAN's with a whole hole were 1.0 eV off on average, or 30% of the peaks' spacing, which misses our bar of 15%. That matched different peaks of MgO, so after seeing the spectra we set the scale here on ZnO alone. On it the miss is 0.5 eV (15%) with a whole hole in either functional, which is no fresh test. Half a hole does as well on the oxides, but gives no separate first peak in the hydroxide. The heights weren't checked, and we found no measured spectrum of a film like these or of a defect.", "series": "O K edges: added H atoms in amorphous In–Ga–Zn oxide (In:Ga:Zn = 3:2:1)", "cell": {"name": "cell 7, site 76", "atoms_with_no_defect": "In36 Ga24 Zn12 O102", "side_Å": 13.07, "film's_density_g/cm³": 6.15}, "charge": "+1", "hydrogen_is": "a hydroxyl", "atoms_within_4_Å_of_the_defect_or_described_below,_by_their_numbers_in_this_cell,_xyz_in_Å": "H 174: 0.00 0.00 0.00; O 99: -0.98 0.01 -0.15; O 172: 1.52 -0.17 0.87; Ga 54: -1.57 0.11 -1.91; In 14: -1.98 1.18 1.42; Zn 63: 1.91 -2.02 0.16; O 86: 0.81 -2.35 -1.45; Ga 40: 2.73 1.26 0.79; O 144: -0.24 0.69 -3.04; In 31: 1.10 0.09 2.94; O 168: 2.09 2.39 -0.48; O 76: -0.63 1.33 3.00; Ga 46: -0.97 -2.83 -1.56; O 84: -0.97 3.32 0.74; O 80: -2.01 -1.60 -2.51; In 4: -1.37 -2.96 1.62; O 154: 0.80 -3.41 1.08; O 157: 2.60 -0.03 -2.62; O 133: -1.21 -1.64 3.18; O 155: -3.41 1.80 -0.05; Ga 57: 1.15 -0.24 -3.70; O 148: -3.44 -0.17 1.92; O 121: -2.07 -3.37 -0.25; In 9: 0.71 3.91 -0.27", "about_this_form": ["The film doesn't go back once this defect is undone, so its changes include a lasting rearrangement."], "O": "atom 99", "is": "a hydroxyl's O", "neighbours_(and_how_many_O_each_metal_has)": "Ga at 1.86 Å (4 O), In at 2.19 Å (6 O); H at 0.995 Å", "from_the_defect_Å": 1.0, "in_the_perfect_film": "Ga at 1.82 Å (4 O), In at 2.15 Å (6 O), In at 2.36 Å (6 O)", "moved_from_there_Å": 0.54, "initial-state_shift_in_r²SCAN_eV": 1.32, "of_which_the_change_from_the_perfect_film_eV": 1.28, "absorption_in_the_perfect_film": {"cross-section_in_Mb_at_every_0.5_eV_from_528_eV": {"r²SCAN, whole hole": "0.00 0.00 0.00 0.00 0.00 0.02 0.07 0.22 0.58 1.10 1.24 1.08 0.96 0.80 0.70 0.64 0.57 0.60 0.62 0.55 0.47 0.49 0.55 0.57 0.54 0.45 0.37 0.33 0.28 0.26 0.27 0.31 0.35 0.38 0.39 0.40 0.41 0.41 0.40 0.41 0.42", "r²SCAN, half a hole": "0.00 0.00 0.00 0.00 0.01 0.04 0.11 0.22 0.42 0.79 1.12 1.24 1.23 1.12 0.91 0.78 0.76 0.82 0.77 0.65 0.63 0.70 0.73 0.72 0.65 0.54 0.49 0.41 0.33 0.31 0.34 0.37 0.40 0.41 0.44 0.45 0.46 0.45 0.45 0.45 0.41", "LAK, whole hole": "0.00 0.00 0.00 0.00 0.01 0.03 0.09 0.27 0.68 1.13 1.15 0.99 0.92 0.81 0.73 0.63 0.53 0.57 0.60 0.52 0.42 0.44 0.51 0.55 0.55 0.47 0.38 0.33 0.29 0.27 0.28 0.31 0.35 0.37 0.37 0.39 0.40 0.39 0.39 0.39 0.39"}, "peaks_in_eV_(and_Mb)": {"r²SCAN, whole hole": "532.8 (1.25), 536.9 (0.62), 539.5 (0.57)", "r²SCAN, half a hole": "533.7 (1.24), 536.6 (0.82), 539.1 (0.74), 546.1 (0.46)", "LAK, whole hole": "532.7 (1.20), 536.9 (0.61), 539.8 (0.56)"}, "edge_eV": {"r²SCAN, whole hole": 531.55, "r²SCAN, half a hole": 531.61, "LAK, whole hole": 531.46}, "mean_energy_eV": {"r²SCAN, whole hole": 538.12, "r²SCAN, half a hole": 538.27, "LAK, whole hole": 538.08}}, "absorption_with_the_defect": {"cross-section_in_Mb_at_every_0.5_eV_from_528_eV": {"r²SCAN, whole hole": "0.00 0.00 0.00 0.00 0.00 0.00 0.00 0.00 0.00 0.01 0.05 0.17 0.42 0.68 0.80 0.91 0.91 0.82 1.04 1.42 1.37 1.20 0.99 0.75 0.66 0.72 0.77 0.73 0.58 0.41 0.31 0.27 0.27 0.26 0.23 0.25 0.29 0.34 0.41 0.49 0.52", "r²SCAN, half a hole": "0.00 0.00 0.00 0.00 0.00 0.00 0.00 0.00 0.01 0.03 0.07 0.16 0.30 0.47 0.65 0.88 0.98 0.81 0.74 0.79 0.88 1.13 1.27 1.08 0.96 0.99 1.07 1.06 0.92 0.76 0.59 0.47 0.43 0.35 0.30 0.32 0.36 0.41 0.47 0.55 0.57", "LAK, whole hole": "0.00 0.00 0.00 0.00 0.00 0.00 0.00 0.00 0.00 0.01 0.05 0.16 0.41 0.67 0.77 0.88 0.96 0.94 1.14 1.46 1.29 1.02 0.89 0.73 0.63 0.68 0.75 0.74 0.61 0.43 0.31 0.26 0.25 0.25 0.23 0.25 0.29 0.34 0.40 0.47 0.53"}, "peaks_in_eV_(and_Mb)": {"r²SCAN, whole hole": "535.7 (0.93), 537.6 (1.45), 541.0 (0.77)", "r²SCAN, half a hole": "535.9 (0.98), 538.9 (1.28), 541.2 (1.08)", "LAK, whole hole": "537.6 (1.47), 541.2 (0.75)"}, "edge_eV": {"r²SCAN, whole hole": 533.68, "r²SCAN, half a hole": 533.85, "LAK, whole hole": 533.71}, "mean_energy_eV": {"r²SCAN, whole hole": 539.41, "r²SCAN, half a hole": 540.1, "LAK, whole hole": 539.39}}, "change_from_the_perfect_film_eV": {"edge": {"r²SCAN, whole hole": 2.13, "r²SCAN, half a hole": 2.24, "LAK, whole hole": 2.26}, "mean energy": {"r²SCAN, whole hole": 1.28, "r²SCAN, half a hole": 1.83, "LAK, whole hole": 1.31}}, "run_times": ["r²SCAN ground state, with core levels and field gradients, in VASP, 2 runs (174 to 175 atoms): 680 to 1,096 s each on 16 vCPUs (AMD EPYC, Intel Xeon).", "r²SCAN single point with a core hole, and its absorption at that density, in VASP, 2 runs (174 to 175 atoms): 2,355 to 2,709 s each on 16 vCPUs (AMD EPYC).", "r²SCAN single point with half a core hole, and its absorption at that density, in VASP, 2 runs (174 to 175 atoms): 2,000 to 2,068 s each on 16 vCPUs (AMD EPYC, Intel Xeon).", "LAK single point with a core hole, and its absorption at that density, in VASP, 2 runs (174 to 175 atoms): 2,571 to 3,123 s each on 16 vCPUs (AMD EPYC).", "LAK ground state, with core levels and field gradients, in VASP, 2 runs (174 to 175 atoms): 674 to 807 s each on 16 vCPUs (Intel Xeon)."]}